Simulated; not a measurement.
{"material": "Hf₅Ga₃ on AlN(0001)", "family": "contacts to nitride semiconductors", "design": {"semiconductor": "AlN", "face": "(0001)", "contact": "Hf5Ga3"}, "name": "Hf₅Ga₃ on AlN(0001)", "semiconductor": "AlN", "semiconductor_face": "(0001)", "contact": "Hf5Ga3", "contact_structure": "relaxed from COD 1523286", "contact_space_group": "P6_3/mcm", "spin": "none, so any magnetic order is left out", "terminating_element": null, "segregated_element": null, "method": "Periodic cells of alternating semiconductor and contact, each with two interfaces and its own orientation of the contact, which takes the strain. The learned potential PET-MAD chose each cell's endings and arrangement. Our DFT code then relaxed all but the semiconductor's middle in r²SCAN (PAW, 480 eV). A barrier joins r²SCAN's Fermi level to the bulk's HSE06 band edges through the electrostatic potential in that middle, with spin–orbit coupling in the valence edge. It is the named face's, and the interface energy is the mean of that face's and the opposite one's. The interface energy is against the bulk semiconductor and the strained contact, whose strain energy is the learned potential's, at the chemical potentials given, which are in the middle of any range that is left free, and against the pure element for any added atoms. That with no reservoir has each cell at the potentials that favour it least, of those that the two crystals allow. A relaxation has settled once its forces are under 0.12 eV/Å and the next step promises under 0.03 eV, or once they are under 0.35 eV/Å and two steps have gained under 0.03 eV.", "check_against_measurements": {"summary": "This method failed its comparison with measurements on such contacts. Against published electron barriers of 13 contacts on GaN and AlN, it was 1.16 eV off (root mean square), though studies of n-type and p-type layers differ by more than that among themselves. Within one study, the difference between two contacts was 1.00 eV off, which is worse than the 0.42 eV of predicting none. AlGaN₂, BN, most compounds and interface energies are unchecked. That comparison came before the search was made to favour stoichiometric faces, and a rerun of most of its cases was still worse than predicting none. The calculated gaps of GaN and AlN are 3.15 and 5.61 eV, against a measured 3.43 (Liu et al., MRS Proceedings) and 6.02 (Physical Review B 82, 075208, 2010). So these values are this method's, and aren't known to be a real contact's.", "properties": {}}, "notes": ["with one cell, the barrier is that of the arrangement found, and another search could give a different one", "on this polar face the barrier is rough, as the potential's slope in the semiconductor's middle is followed in a straight line to the face", "every interface is clean and at 0 K; the search lets the outer 3 to 4 Å of each crystal mix, which for a reactive metal can take up most or all of the contact, as that may be only 11 Å thick", "the search is short and can miss the lowest arrangement, and the barriers have no image lowering or band bending", "the k-mesh is shifted to leave out the zone's centre, so states at a band's very edge aren't sampled; a negative barrier means that the Fermi level lies in the band, and its size is rough", "VASP supplied the band edges' small steps from the k-mesh to the true extrema, and the spin–orbit shift", "in choosing the cells, any more or less N than a stoichiometric face has was priced at whichever end of the semiconductor's range of chemical potentials favours it least", "the search could add or remove outer atoms, so the element that meets the contact needn't be the one that usually ends this face"], "electron_barrier_eV": 2.39, "hole_barrier_eV": 3.22, "hse06_band_gap_eV": 5.61, "interface_energy_J_per_m2": 1.78, "interface_energy_with_no_reservoir_J_per_m2": 1.79, "values_are": "means over the cells", "cells_without_a_result": 0, "barrier_standard_error_eV": 0.27, "barrier_standard_error_is": "from the 0.27 eV by which such a contact's cells usually scatter", "chemical_potentials_against_the_elements_eV": {"Al": -1.63, "N": -1.63, "Hf": -0.41, "Ga": -0.68}, "cells": [{"contact_face": "(0001)", "contact_strains_percent": [3.2, 3.2], "area_angstrom2": 58.5, "formula": "Al63Ga17Hf28N63", "electron_barrier_eV": 2.39, "hole_barrier_eV": 3.22, "interface_energy_J_per_m2": 1.78, "rough_electron_barrier_at_the_opposite_face_eV": 1.55, "k_mesh": [4, 4, 1], "largest_force_eV_per_angstrom": 0.037, "relaxation_settled": true, "thickest_mixed_layer_angstrom": 0.0, "contact_atoms": 45, "contact_atoms_over_3.6_angstrom_from_the_semiconductors": 30, "structure_from_the_learned_potential": {"lattice_angstrom": [[-1.553, 8.069, 0.0], [-6.212, -5.38, 0.0], [1.397, 0.957, 37.947]], "species": ["Hf", "Hf", "Hf", "Ga", "Ga", "Ga", "Ga", "Ga", "Hf", "Hf", "Hf", "Hf", "Hf", "N", "N", "N", "N", "N", "N", "N", "Al", "Al", "Al", "Al", "Al", "Al", "Al", "N", "N", "N", "N", "N", "N", "N", "Al", "Al", "Al", "Al", "Al", "Al", "Al", "N", "N", "N", "N", "N", "N", "N", "Al", "Al", "Al", "Al", "Al", "Al", "Al", "N", "N", "N", "N", "N", "N", "N", "Al", "Al", "Al", "Al", "Al", "Al", "Al", "N", "N", "N", "N", "N", "N", "N", "Al", "Al", "Al", "Al", "Al", "Al", "Al", "N", "N", "N", "N", "N", "N", "N", "Al", "Al", "Al", "Al", "Al", "Al", "Al", "N", "N", "N", "N", "N", "N", "N", "Al", "Al", "Al", "Al", "Al", "Al", "Al", "N", "N", "N", "N", "N", "N", "N", "Al", "Al", "Al", "Al", "Al", "Al", "Al", "N", "N", "N", "N", "N", "N", "N", "Al", "Al", "Al", "Al", "Al", "Al", "Al", "Ga", "Ga", "Ga", "Hf", "Hf", "Hf", "Hf", "Hf", "Ga", "Ga", "Ga", "Hf", "Hf", "Hf", "Hf", "Hf", "Ga", "Ga", "Ga", "Hf", "Hf", "Hf", "Hf", "Hf", "Ga", "Ga", "Ga", "Hf", "Hf", "Hf", "Hf", "Hf"], "cartesian_positions_angstrom": [[-4.859, 4.454, -14.611], [-2.751, 2.054, -14.685], [-5.982, 1.394, -14.498], [-4.024, -0.551, -14.601], [-5.999, -4.259, -14.451], [-1.91, 4.682, -14.371], [-1.61, 0.495, -12.805], [-2.878, -1.786, -12.707], [-5.99, -1.724, -12.599], [-1.583, 6.27, -12.084], [-4.396, 0.801, -11.984], [-6.213, 3.543, -11.981], [-2.981, 3.548, -11.997], [-4.632, 2.713, -10.413], [-6.172, -0.001, -10.424], [-4.738, -2.79, -10.384], [-1.605, 2.76, -10.3], [-7.69, 2.645, -10.321], [-3.011, 5.368, -10.328], [-3.209, 0.061, -10.172], [-1.601, -0.853, -9.729], [-4.64, 4.549, -9.689], [-6.303, -3.6, -9.69], [-4.674, -0.99, -9.674], [-6.169, 1.764, -9.62], [-1.479, 4.495, -9.605], [-3.074, 1.812, -9.574], [-1.556, -0.896, -7.834], [-4.658, 4.491, -7.827], [-6.235, -3.601, -7.812], [-4.682, -0.93, -7.799], [-6.186, 1.783, -7.781], [-1.529, 4.497, -7.757], [-3.107, 1.821, -7.736], [-3.115, -0.01, -7.19], [-1.562, 8.06, -7.182], [-3.103, 5.394, -7.177], [-4.676, -2.709, -7.171], [-4.656, 2.708, -7.142], [-1.544, 2.697, -7.136], [-6.194, -0.006, -7.131], [-4.661, -2.698, -5.294], [-6.206, 0.002, -5.269], [-3.108, -0.006, -5.302], [-4.662, 2.698, -5.276], [-0.002, -0.005, -5.299], [-1.549, 2.691, -5.27], [-3.109, 5.38, -5.297], [-6.211, -3.593, -4.665], [-1.554, 4.486, -4.664], [-4.655, -0.902, -4.667], [-6.214, 1.796, -4.663], [-1.556, -0.897, -4.672], [-3.107, 1.789, -4.67], [-4.659, 4.488, -4.663], [-6.212, -3.586, -2.781], [-1.553, 4.483, -2.781], [-4.659, -0.897, -2.781], [-6.212, 1.793, -2.781], [-1.553, -0.897, -2.781], [-3.106, 1.793, -2.781], [-4.659, 4.483, -2.781], [-4.659, -2.69, -2.193], [-6.212, 0.0, -2.193], [-3.106, 0.0, -2.193], [-4.659, 2.69, -2.193], [0.0, 0.0, -2.193], [-1.553, 2.69, -2.193], [-3.106, 5.38, -2.193], [-4.659, -2.69, -0.294], [-6.212, 0.0, -0.294], [-3.106, 0.0, -0.294], [-4.659, 2.69, -0.294], [0.0, 0.0, -0.294], [-1.553, 2.69, -0.294], [-3.106, 5.38, -0.294], [-6.212, -3.586, 0.294], [-1.553, 4.483, 0.294], [-4.659, -0.897, 0.294], [-6.212, 1.793, 0.294], [-1.553, -0.897, 0.294], [-3.106, 1.793, 0.294], [-4.659, 4.483, 0.294], [-6.212, -3.586, 2.193], [-1.553, 4.483, 2.193], [-4.659, -0.897, 2.193], [-6.212, 1.793, 2.193], [-1.553, -0.897, 2.193], [-3.106, 1.793, 2.193], [-4.659, 4.483, 2.193], [-4.659, -2.69, 2.781], [-6.212, 0.0, 2.781], [-3.106, 0.0, 2.781], [-4.659, 2.69, 2.781], [0.0, 0.0, 2.781], [-1.553, 2.69, 2.781], [-3.106, 5.38, 2.781], [-4.655, -2.696, 4.692], [-6.219, 0.0, 4.691], [-3.102, 0.006, 4.691], [-4.654, 2.689, 4.693], [0.0, 0.0, 4.691], [-1.554, 2.694, 4.694], [-3.109, 5.377, 4.693], [-6.216, -3.585, 5.255], [-1.56, 4.484, 5.27], [-4.659, -0.896, 5.239], [-6.208, 1.796, 5.255], [-1.552, -0.9, 5.255], [-3.103, 1.799, 5.27], [-4.656, 4.478, 5.27], [-4.658, -0.895, 7.134], [-6.206, 1.8, 7.17], [-6.219, -3.584, 7.17], [-1.55, -0.903, 7.17], [-3.096, 1.805, 7.206], [-1.567, 4.487, 7.206], [-4.654, 4.471, 7.206], [-4.664, -2.678, 7.708], [-3.112, -0.009, 7.708], [-6.199, 0.001, 7.709], [-1.552, 8.07, 7.714], [-4.663, 2.676, 7.763], [-1.537, 2.696, 7.762], [-3.118, 5.392, 7.763], [-4.665, -2.667, 9.602], [-3.124, -0.014, 9.603], [-6.191, -0.004, 9.604], [-0.001, 0.0, 9.632], [-4.671, 2.645, 9.746], [-1.507, 2.704, 9.745], [-3.142, 5.414, 9.748], [-1.541, 4.538, 10.23], [-3.066, 1.756, 10.231], [-4.715, 4.468, 10.234], [-6.147, -3.616, 10.25], [-1.561, -0.823, 10.253], [-6.272, 1.754, 10.256], [-4.66, -0.895, 10.28], [-6.799, 0.249, 12.524], [-4.579, -3.328, 12.526], [-2.587, 0.386, 12.526], [-3.388, 5.4, 12.628], [-4.532, 2.43, 12.634], [-1.387, 2.926, 12.632], [-7.755, 2.685, 13.4], [-4.655, -0.899, 13.734], [-2.137, -1.298, 15.159], [-5.566, 1.48, 15.16], [-6.258, -2.881, 15.154], [-1.579, 4.894, 15.205], [-4.99, 4.248, 15.208], [-2.731, 1.616, 15.202], [-7.759, 2.689, 16.507], [-4.66, -0.906, 16.572], [-4.6, -3.456, 17.966], [-2.47, 0.424, 17.945], [-6.896, 0.332, 17.962], [-4.618, 2.276, 17.965], [-1.214, 2.924, 17.946], [-3.478, 5.548, 17.965], [-7.773, 2.682, 19.395], [-4.648, -0.896, 19.321], [-5.56, 1.487, 20.752], [-2.145, -1.308, 20.751], [-6.283, -2.882, 20.708], [-1.558, 4.926, 20.742], [-5.015, 4.238, 20.751], [-2.741, 1.608, 20.705], [-7.735, 2.656, 22.39], [-4.696, -0.925, 22.09]]}, "structure_relaxed_in_r2scan": {"lattice_angstrom": [[-1.553, 8.069, 0.0], [-6.212, -5.38, 0.0], [1.4, 0.96, 37.922]], "species": ["Hf", "Hf", "Hf", "Ga", "Ga", "Ga", "Ga", "Ga", "Hf", "Hf", "Hf", "Hf", "Hf", "N", "N", "N", "N", "N", "N", "N", "Al", "Al", "Al", "Al", "Al", "Al", "Al", "N", "N", "N", "N", "N", "N", "N", "Al", "Al", "Al", "Al", "Al", "Al", "Al", "N", "N", "N", "N", "N", "N", "N", "Al", "Al", "Al", "Al", "Al", "Al", "Al", "N", "N", "N", "N", "N", "N", "N", "Al", "Al", "Al", "Al", "Al", "Al", "Al", "N", "N", "N", "N", "N", "N", "N", "Al", "Al", "Al", "Al", "Al", "Al", "Al", "N", "N", "N", "N", "N", "N", "N", "Al", "Al", "Al", "Al", "Al", "Al", "Al", "N", "N", "N", "N", "N", "N", "N", "Al", "Al", "Al", "Al", "Al", "Al", "Al", "N", "N", "N", "N", "N", "N", "N", "Al", "Al", "Al", "Al", "Al", "Al", "Al", "N", "N", "N", "N", "N", "N", "N", "Al", "Al", "Al", "Al", "Al", "Al", "Al", "Ga", "Ga", "Ga", "Hf", "Hf", "Hf", "Hf", "Hf", "Ga", "Ga", "Ga", "Hf", "Hf", "Hf", "Hf", "Hf", "Ga", "Ga", "Ga", "Hf", "Hf", "Hf", "Hf", "Hf", "Ga", "Ga", "Ga", "Hf", "Hf", "Hf", "Hf", "Hf"], "cartesian_positions_angstrom": [[-4.838, 4.473, -14.562], [-2.702, 2.037, -14.666], [-5.986, 1.346, -14.512], [-4.002, -0.51, -14.592], [-5.962, -4.299, -14.473], [-1.918, 4.661, -14.32], [-1.514, 0.534, -12.774], [-2.934, -1.726, -12.665], [-6.016, -1.727, -12.41], [-1.542, 6.258, -12.04], [-4.371, 0.796, -11.998], [-6.227, 3.544, -11.994], [-3.017, 3.603, -11.983], [-4.629, 2.715, -10.343], [-6.18, -0.008, -10.376], [-4.744, -2.775, -10.327], [-1.59, 2.759, -10.246], [-7.687, 2.631, -10.242], [-3.025, 5.363, -10.272], [-3.198, 0.07, -10.116], [-1.598, -0.857, -9.739], [-4.652, 4.544, -9.689], [-6.298, -3.616, -9.681], [-4.668, -0.977, -9.676], [-6.153, 1.766, -9.627], [-1.491, 4.495, -9.602], [-3.077, 1.828, -9.576], [-1.558, -0.896, -7.804], [-4.663, 4.491, -7.794], [-6.234, -3.601, -7.772], [-4.684, -0.928, -7.769], [-6.18, 1.78, -7.751], [-1.53, 4.5, -7.727], [-3.107, 1.827, -7.708], [-3.116, -0.006, -7.21], [-1.559, 8.054, -7.196], [-3.106, 5.396, -7.187], [-4.677, -2.708, -7.177], [-4.656, 2.71, -7.147], [-1.543, 2.7, -7.144], [-6.193, -0.004, -7.136], [-4.66, -2.697, -5.278], [-6.206, 0.002, -5.253], [-3.109, -0.003, -5.292], [-4.662, 2.699, -5.261], [-0.001, -0.006, -5.287], [-1.548, 2.692, -5.256], [-3.109, 5.381, -5.283], [-6.211, -3.593, -4.678], [-1.554, 4.487, -4.675], [-4.653, -0.901, -4.678], [-6.214, 1.797, -4.674], [-1.556, -0.895, -4.686], [-3.106, 1.789, -4.683], [-4.658, 4.489, -4.674], [-6.212, -3.586, -2.781], [-1.553, 4.483, -2.781], [-4.659, -0.897, -2.781], [-6.212, 1.793, -2.781], [-1.553, -0.897, -2.781], [-3.106, 1.793, -2.781], [-4.659, 4.483, -2.781], [-4.659, -2.69, -2.193], [-6.212, 0.0, -2.193], [-3.106, 0.0, -2.193], [-4.659, 2.69, -2.193], [0.0, 0.0, -2.193], [-1.553, 2.69, -2.193], [-3.106, 5.38, -2.193], [-4.659, -2.69, -0.294], [-6.212, 0.0, -0.294], [-3.106, 0.0, -0.294], [-4.659, 2.69, -0.294], [0.0, 0.0, -0.294], [-1.553, 2.69, -0.294], [-3.106, 5.38, -0.294], [-6.212, -3.586, 0.294], [-1.553, 4.483, 0.294], [-4.659, -0.897, 0.294], [-6.212, 1.793, 0.294], [-1.553, -0.897, 0.294], [-3.106, 1.793, 0.294], [-4.659, 4.483, 0.294], [-6.212, -3.586, 2.193], [-1.553, 4.483, 2.193], [-4.659, -0.897, 2.193], [-6.212, 1.793, 2.193], [-1.553, -0.897, 2.193], [-3.106, 1.793, 2.193], [-4.659, 4.483, 2.193], [-4.659, -2.69, 2.781], [-6.212, 0.0, 2.781], [-3.106, 0.0, 2.781], [-4.659, 2.69, 2.781], [0.0, 0.0, 2.781], [-1.553, 2.69, 2.781], [-3.106, 5.38, 2.781], [-4.654, -2.694, 4.678], [-6.218, -0.002, 4.678], [-3.105, 0.006, 4.678], [-4.655, 2.689, 4.68], [-0.0, -0.0, 4.677], [-1.554, 2.694, 4.68], [-3.109, 5.377, 4.68], [-6.213, -3.583, 5.266], [-1.56, 4.484, 5.284], [-4.659, -0.896, 5.26], [-6.208, 1.793, 5.267], [-1.555, -0.9, 5.267], [-3.103, 1.798, 5.283], [-4.656, 4.478, 5.285], [-4.659, -0.896, 7.141], [-6.207, 1.793, 7.16], [-6.214, -3.58, 7.158], [-1.556, -0.902, 7.16], [-3.098, 1.803, 7.193], [-1.567, 4.487, 7.194], [-4.655, 4.47, 7.196], [-4.662, -2.677, 7.755], [-3.114, -0.007, 7.754], [-6.202, -0.004, 7.755], [-1.553, 8.071, 7.729], [-4.665, 2.671, 7.79], [-1.535, 2.695, 7.786], [-3.119, 5.393, 7.792], [-4.657, -2.672, 9.629], [-3.116, -0.004, 9.626], [-6.204, -0.011, 9.629], [-0.0, 0.004, 9.61], [-4.679, 2.635, 9.728], [-1.499, 2.701, 9.721], [-3.145, 5.42, 9.734], [-1.562, 4.527, 10.28], [-3.057, 1.778, 10.273], [-4.704, 4.449, 10.276], [-6.144, -3.623, 10.275], [-1.548, -0.814, 10.279], [-6.288, 1.753, 10.276], [-4.656, -0.89, 10.39], [-6.811, 0.244, 12.527], [-4.561, -3.356, 12.542], [-2.591, 0.41, 12.518], [-3.402, 5.416, 12.649], [-4.56, 2.394, 12.648], [-1.341, 2.924, 12.674], [-7.777, 2.675, 13.366], [-4.65, -0.9, 13.673], [-2.157, -1.303, 15.162], [-5.559, 1.468, 15.153], [-6.252, -2.871, 15.161], [-1.569, 4.901, 15.216], [-5.013, 4.245, 15.223], [-2.722, 1.6, 15.21], [-7.752, 2.686, 16.497], [-4.666, -0.897, 16.564], [-4.576, -3.458, 17.951], [-2.474, 0.438, 17.919], [-6.898, 0.316, 17.945], [-4.639, 2.264, 17.958], [-1.169, 2.905, 17.938], [-3.472, 5.569, 17.964], [-7.786, 2.667, 19.369], [-4.625, -0.882, 19.317], [-5.548, 1.493, 20.74], [-2.157, -1.32, 20.766], [-6.289, -2.868, 20.697], [-1.534, 4.946, 20.725], [-5.038, 4.251, 20.718], [-2.733, 1.609, 20.665], [-7.736, 2.629, 22.372], [-4.692, -0.912, 22.124]]}}], "run_times": ["structure search with the learned potential PET-MAD (171 atoms): 769 s on 16 vCPUs (AMD EPYC).", "r²SCAN relaxation in our DFT code (171 atoms): 193 s on 16 vCPUs (AMD EPYC).", "r²SCAN single point in our DFT code (171 atoms): 1,261 s on 16 vCPUs (AMD EPYC)."]}